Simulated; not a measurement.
{"formula": "MgPd6Sn", "space_group": "P4/mmm", "property": "Bader charges", "method": {"name": "r²SCAN, with Bader's analysis of the density", "program": "our DFT code", "known_error": "In our tests on over 100 crystals, our DFT code's and VASP's mean charges of an element differed by 0.01 e in the median, and by about 0.3 e at most, in perchlorates, where our DFT code's match a calculation with all the electrons."}, "notes": ["A Bader charge is not an oxidation state: in a salt it's usually smaller, and in an alloy it also counts how the atoms share the space.", "Our own script averages the atoms' charges, and gives any maximum of the density on a bond between two like atoms of a non-metal or metalloid to those atoms.", "Electrons between the atoms, as in an electride, count as an atom's unless the density has a maximum there.", "The values leave out spin–orbit coupling."], "structure": {"cell": {"a": 5.595, "c": 3.992}, "sites": [["Mg", "1a", 0, 0, 0], ["Pd", "2f", 0, 0.5, 0], ["Pd", "4k", 0.2495, 0.2495, 0.5], ["Sn", "1c", 0.5, 0.5, 0]], "relaxed_in": "r²SCAN", "starting_structure": "a calculated one from the Alexandria database"}, "values": {"mean_charges_e": {"Mg": 1.62, "Pd": -0.42, "Sn": 0.9}, "mean_basin_volumes_Å3": {"Mg": 5.5, "Pd": 17.4, "Sn": 15.2}}, "ground_state": {"method": "r²SCAN", "program": "our DFT code", "energy_above_hull_meV_per_atom": 5, "magnetic_order": "none"}, "run_times": {"this_property": ["Our DFT code, r²SCAN single point with Bader charges (8 atoms, 686 k-points): 25 s on 4 vCPUs (AMD EPYC)."]}}